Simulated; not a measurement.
{"formula": "Zn2TaMoO6", "space_group": "P2_1/m", "property": "electronic permittivity and Born charges", "method": {"name": "HSE06 perturbation theory, with the ions held, on the structure from r²SCAN+U (U = 2.7 eV on Mo), in its magnetic order", "program": "dft", "known_error": "In our tests of HSE06 on 15 magnetic insulators, beside four in which it gave no value or didn't finish, the electronic permittivity was typically 6% from the measured one, and no crystal's mean error was much over 10%, except in two compounds of Eu, whose values were 20 and 51% too high, but no tested crystal had a moment on a 4d or 5d metal."}, "notes": ["The indices and the reflectance, at normal incidence, hold well below the gap and above the vibrations, and the polarisability is by Clausius and Mossotti's relation. A single permittivity is a mean over directions, and the single index and the reflectance follow from the mean electronic permittivity. The principal indices are listed lowest first, and the birefringence is their spread.", "Tensors have x along a and y in the plane of a and b, and a Born tensor is that of the atom at its site's listed position, with a row for each direction of the field. An element's sites are numbered in the structure's order.", "The structure's stability wasn't tested in HSE06.", "The values leave out spin–orbit coupling.", "The remaining notes are on the crystal's structure and ground state.", "The gap in r²SCAN+U may be too narrow, but a U on Mo or W can also open a gap in a crystal that is really a metal.", "r²SCAN+U can choose the wrong magnetic order, or give one to a crystal that really has none."], "caution": "Some of these results are doubtful; see the notes after them.", "values": {"electronic_permittivity": 5.23, "refractive_index": 2.29, "principal_refractive_indices": [2.208, 2.31, 2.34], "birefringence": 0.132, "reflectance_below_the_gap": 0.153, "electronic_polarisability_Å3_per_formula_unit": 15.3, "electronic_permittivity_tensor": [[5.44, 0, -0.06], [0, 4.88, 0], [-0.06, 0, 5.37]], "born_charges_e": [{"site": "Zn1", "mean": 2.41, "tensor": [[2.23, 0, 0.18], [0, 2.43, 0], [0.35, 0, 2.58]]}, {"site": "Zn2", "mean": 2.44, "tensor": [[2.65, 0, -0.3], [0, 2.46, 0], [-0.06, 0, 2.22]]}, {"site": "Ta", "mean": 7.08, "tensor": [[7.54, -0.07, -0.49], [-0.26, 6.57, 0.09], [0.6, 1.02, 7.12]]}, {"site": "Mo", "mean": 3.58, "tensor": [[3.49, -0.53, 0], [-0.58, 3.51, 0.28], [-0.45, -0.13, 3.74]]}, {"site": "O1", "mean": -2.22, "tensor": [[-1.64, 0, -0.08], [0, -3.27, 0], [0.02, 0, -1.75]]}, {"site": "O2", "mean": -2.78, "tensor": [[-1.94, 0, 0.21], [0, -4.34, 0], [-0.05, 0, -2.06]]}, {"site": "O3", "mean": -2.6, "tensor": [[-2.67, -0.08, 1.37], [0.08, -1.87, 0.37], [1.01, 0.43, -3.27]]}, {"site": "O4", "mean": -2.66, "tensor": [[-3.48, -0.43, -1.14], [-0.51, -1.82, 0.07], [-1.21, -0.01, -2.66]]}]}, "structure": {"cell": {"a": 5.316, "b": 7.727, "c": 5.324, "beta": 91.67}, "sites": [["Zn", "2e", 0.0327, 0.25, 0.5042], ["Zn", "2e", 0.5189, 0.25, 0.9796], ["Ta", "2a", 0, 0, 0], ["Mo", "2d", 0.5, 0, 0.5], ["O", "2e", 0.3969, 0.25, 0.623], ["O", "2e", 0.9207, 0.25, 0.8768], ["O", "4f", 0.1619, 0.5666, 0.6851], ["O", "4f", 0.3217, 0.0686, 0.1531]], "relaxed_in": "r²SCAN+U (U = 2.7 eV on Mo)", "starting_structure": "a calculated one from the Alexandria database"}, "ground_state": {"method": "r²SCAN+U", "program": "dft", "energy_above_hull_meV_per_atom": 84, "magnetic_order": "antiferromagnetic"}, "notes_on_the_results": {"notes": ["Those differ slightly, which adds to the error of any difference between the runs, and can by itself fail a check.", "The field's k-mesh was a little too coarse. So HSE06's response is corrected by half of the change that PBEsol+U shows from that mesh to a converged one, since HSE06's electronic permittivity changed by about that share in our tests. Uncorrected, the mean electronic permittivity is 5.18."]}, "run_times": {"this_property": ["HSE06 single point (40 atoms, 12 k-points, spin-polarised): 3.6 min on 16 vCPUs (Intel Xeon).", "HSE06 DFPT permittivity and Born charges with their ground state (40 atoms, 12 k-points, spin-polarised): 61 min on 32 vCPUs (Intel Xeon).", "PBEsol+U single point (40 atoms, 24 k-points, spin-polarised): 36 s on 4 vCPUs (Intel Xeon).", "PBEsol+U single point (40 atoms, 105 k-points, spin-polarised): 32 s on 16 vCPUs (Intel Xeon).", "PBEsol+U single point with band energies, 2 runs (40 atoms, 105 k-points, spin-polarised): 2.1 min (bands at 73 k-points) and 2.2 min (bands at 35 k-points) on 16 vCPUs (Intel Xeon).", "PBEsol+U DFPT permittivity and Born charges with their ground state (40 atoms, 12 k-points, spin-polarised): 5.7 min on 16 vCPUs (Intel Xeon).", "PBEsol+U DFPT permittivity and Born charges with their ground state (40 atoms, 36 k-points, further k-points of its own for the field's response, spin-polarised): 5.0 min on 16 vCPUs (Intel Xeon).", "Together these used 38 vCPU-hours."]}}